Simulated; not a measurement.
{"formula": "CsLiUTe3", "space_group": "Cmcm", "property": "magnetic ground state among collinear orders", "method": {"name": "r²SCAN+rVV10", "program": "dft", "known_error": "On compounds of Ce, Yb and the actinides in our tests, it told rightly whether a magnet has a net moment or is an antiferromagnet in 29 of 41, and gave moments to 30 of 43 that have no magnetic order. Its competing phases and elements may have used any of our builds. Put on one zero, their energies agreed within 0.13 meV per atom in nine of ten, but about one magnetic run in fifty ended in another state."}, "notes": ["The moments are spins alone, and a site's is that within a sphere whose radius is about 0.4 of its atom's shortest bond.", "A label such as Te1 counts that element's sites, in the structure's order.", "The values with spin–orbit coupling rest on a further run, with no atom moved and the spins started along c. All the others leave it out. A small change in an actinide's spin doesn't show that the coupling matters little.", "A partly filled 5f shell has several states in r²SCAN, and a calculation can end in one that is up to 0.1 eV per atom above the lowest, with another gap and another ranking of the magnetic orders.", "The moments on uranium are the spins alone, without the orbital moment, which opposes the spin and is usually as large or larger. The real moments on uranium, and their order, may be quite different, or they may vanish.", "With spin–orbit coupling a gap in r²SCAN+rVV10 is usually too narrow, so it needn't be nearer the real one than the gap without."], "caution": "Some of these results are doubtful; see the notes after them.", "values": {"magnetic_order": "ferromagnetic", "kind_of_order_is_decided_in_this_method": false, "net_moment_μB_per_formula_unit": 2.0, "magnetisation_T": 0.11, "site_moments_μB": {"U": 2.15, "Te1": -0.05, "Te2": -0.07}, "with_spin_orbit": {"sizes_of_spin_moments_μB": {"U": 2.06}, "net_spin_moment_μB_per_formula_unit": 1.92}, "without_it_on_the_same_k_points": {"sizes_of_spin_moments_μB": {"U": 2.15}, "net_spin_moment_μB_per_formula_unit": 2.0}, "list_of_orders": [{"order": "spins opposed in all of the U–U pairs at 4.54 Å, none at 5.89 Å and half at 8.37 Å", "energy_meV_per_magnetic_atom": -2.8}, {"order": "spins opposed in half of the U–U pairs at 4.54 Å, half at 5.89 Å and 3/4 at 8.37 Å", "energy_meV_per_magnetic_atom": -1.4}, {"order": "spins opposed in all of the U–U pairs at 4.54 Å, half at 5.89 Å and half at 8.37 Å", "energy_meV_per_magnetic_atom": -0.6}, {"order": "parallel spins", "energy_meV_per_magnetic_atom": 0}, {"order": "spins opposed in all of the U–U pairs at 4.54 Å, all at 5.89 Å and half at 8.37 Å", "energy_meV_per_magnetic_atom": 1.5}]}, "structure": {"cell": {"a": 4.556, "b": 16.108, "c": 11.783}, "sites": [["Cs", "4c", 0, 0.2571, 0.25], ["Li", "4c", 0, 0.5404, 0.25], ["U", "4a", 0, 0, 0], ["Te", "4c", 0, 0.9463, 0.25], ["Te", "8f", 0, 0.3757, 0.5465]], "relaxed_in": "r²SCAN+rVV10", "starting_structure": "a guess, made by putting other elements into another crystal's structure, and relaxing or resizing it with learned potentials"}, "ground_state": {"method": "r²SCAN+rVV10", "program": "dft", "energy_above_hull_meV_per_atom": 0}, "notes_on_the_results": {"notes": ["By their coarse meshes of k-points, the list's energies can be several meV off.", "The magnetic order is undecided, since an order that lay near or below parallel spins in rougher runs has no final run on this structure. The values are for the lowest that has one. The pairs that Te bridges at over 140° are U–Te–U at 5.89 Å (147°).", "This is the lowest state found from 11 collinear starts. The list's distances and energies, per U, are from rougher runs with fewer k-points, on the structure to which parallel spins first relaxed. With the full k-points, the best other state lies 6.0 meV per U higher. The gap depends on the magnetic order: on the k-points of the final runs in r²SCAN+rVV10, an order with opposed spins at +6.0 meV per U has a gap about 0.4 eV wider than the given order's. Relaxing the crystal in its magnetic order failed or led to another order, so its structure is not its own minimum. The list leaves out further states, from +4.8 up. In the list, the state at 0 is a metal.", "Parallel spins gain 10.8 meV per U by a distortion that changes the crystal's symmetry, to which an opposed order led. Much of that gain may come from another filling of the f orbitals, and not from the atoms' moves.", "A distortion to a lower symmetry shifts atoms by up to 0.01 Å, which is averaged out in the structure that is given.", "Another order, which lay 1.4 meV per U below parallel spins in the rougher runs, has no final run on this state's structure. So their lead may be smaller.", "In r²SCAN+rVV10, a gap as narrow as this crystal's is often half the real one, or less."]}}